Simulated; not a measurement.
{"material": "Gd on Ga₂AsP(001)", "family": "semiconductors under one contact", "design": {"semiconductor": "Ga2AsP", "face": "(001)", "contact": "Gd"}, "name": "Gd on Ga₂AsP(001)", "semiconductor": "Ga2AsP", "semiconductor_face": "(001)", "contact": "Gd", "contact_structure": "hcp", "contact_space_group": "P6_3/mmc", "spin": "none, so any magnetic order is left out", "terminating_element": null, "segregated_element": null, "method": "Periodic cells of alternating semiconductor and contact, each with two interfaces and its own orientation of the contact, which takes the strain. The learned potential PET-MAD chose each cell's endings and arrangement. Our DFT code then relaxed all but the semiconductor's middle in r²SCAN (PAW, 480 eV). A barrier joins r²SCAN's Fermi level to the bulk's HSE06 band edges through the electrostatic potential in that middle, with spin–orbit coupling in the valence edge. It and the interface energy are means of the cell's two interfaces. The interface energy is against the bulk semiconductor and the strained contact, whose strain energy is the learned potential's, at the chemical potentials given, which are in the middle of any range that is left free, and against the pure element for any added atoms. That with no reservoir has each cell at the potentials that favour it least, of those that the two crystals allow with the difference between the two mixed elements held as given. A relaxation has settled once its forces are under 0.12 eV/Å and the next step promises under 0.03 eV, or once they are under 0.35 eV/Å and two steps have gained under 0.03 eV.", "check_against_measurements": {"summary": "The calculated electron barriers were compared with 84 published values, for cleanly laid metals and a few silicides on 16 semiconductors, and their difference between two semiconductors under one contact was 0.42 eV off (root mean square), or 0.38 eV without two partly finished cases. Diamond, SiC, GaN and ZnO were then set aside, as their barriers had been 0.6 to 1.2 eV off in separate checks of changing the contact, and on the other eleven it was 0.30 eV off, against 0.58 eV for predicting none, with barriers that were 0.16 eV too low on average, and nearly 0.4 eV on ZnS, ZnTe and CdTe. The difference between two contacts on one III–V crystal was worse than predicting none, and so was that between two nitrides or other such compounds on Si or Ge. On Ge, counting a later comparison, six of the seven contacts that were calculated under 0.35 eV measure 0.49 to 0.60. The ordered alloys, InAs, GaSb, AlSb, AlP, BP, BAs, BeTe, CdSe, the polar faces of CdS, compound contacts on any of these but Si and Ge, hole barriers, interface energies and the effect of changing the face are unchecked.", "properties": {"electron barrier": {"bar": "missed, with an error in a change of 0.42 eV, against a bar of 0.40 and 1.50 for predicting no change, once two partly finished cases are counted", "least_change_taken_as_resolved": "0.45 eV"}}, "failed": {"a barrier's change between two contacts on one III–V crystal": "an error in a change of 0.22 eV, against a bar of 0.40 and 0.17 for predicting no change", "a barrier's change between two nitrides or other such compounds on Si or Ge": "an error in a change of 0.36 eV, against a bar of 0.40 and 0.26 for predicting no change"}}, "known_limit": "Where our DFT code holds a lanthanide's 4f shell in the core, it uses pslibrary's PAW files with an added f projector. That projector was set by agreement with VASP, so a repeat in VASP isn't wholly independent.", "notes": ["arsenic's chemical potential is against its layers as r²SCAN relaxed them, which lie much further apart than in grey arsenic", "the 4f electrons of Gd are held in the core, as for a trivalent atom", "every interface is clean and at 0 K; the search lets the outer 3 to 4 Å of each crystal mix, which for a reactive metal can take up most or all of the contact, as that may be only 11 Å thick", "the search is short and can miss the lowest arrangement, and the barriers have no image lowering or band bending", "the k-mesh is shifted to leave out the zone's centre, so states at a band's very edge aren't sampled; a negative barrier means that the Fermi level lies in the band, and its size is rough", "VASP supplied the band edges' small steps from the k-mesh to the true extrema, and the spin–orbit shift", "the learned potential was given Y in place of Gd", "the two mixed elements' chemical potentials differ as the energies of formation of GaAs and GaP do, or as nearly as the contact allows", "Ga₂AsP is an ordered crystal, which stands for the alloy with equal parts"], "caution": "Some of these results are doubtful; see the notes after them.", "electron_barrier_eV": 0.71, "hole_barrier_eV": 1.1, "hse06_band_gap_eV": 1.81, "interface_energy_J_per_m2": -3.95, "interface_energy_with_no_reservoir_J_per_m2": -3.55, "values_are": "means over the cells", "cells_without_a_result": 0, "barrier_standard_error_eV": 0.31, "barrier_standard_error_is": "from the difference between a cell's two interfaces", "chemical_potentials_against_the_elements_eV": {"Ga": -0.44, "As": -0.44, "P": -0.59, "Gd": 0.0}, "cells": [{"contact_face": "(10-10)", "contact_strains_percent": [1.0, -2.1], "area_angstrom2": 61.8, "formula": "As22Ga36Gd31P21", "electron_barrier_eV": 0.71, "hole_barrier_eV": 1.1, "interface_energy_J_per_m2": -3.95, "rough_electron_barriers_at_the_semiconductors_upper_and_lower_faces_from_the_field_in_its_middle_eV": [0.4, 1.02], "k_mesh": [6, 2, 1], "largest_force_eV_per_angstrom": 0.088, "relaxation_settled": true, "thickest_mixed_layer_angstrom": 7.7, "contact_atoms": 31, "contact_atoms_over_3.6_angstrom_from_the_semiconductors": 3, "structure_from_the_learned_potential": {"lattice_angstrom": [[3.93, 3.931, 0.0], [-7.861, 7.861, 0.0], [-3.306, 2.824, 42.079]], "species": ["Gd", "Gd", "P", "P", "P", "Gd", "Gd", "Gd", "As", "Ga", "Ga", "P", "P", "Gd", "Ga", "Gd", "Gd", "Ga", "Gd", "As", "As", "As", "As", "Ga", "Ga", "Ga", "Ga", "P", "P", "P", "P", "Ga", "Ga", "Ga", "Ga", "As", "As", "As", "As", "Ga", "Ga", "Ga", "Ga", "P", "P", "P", "P", "Ga", "Ga", "Ga", "Ga", "As", "As", "As", "As", "Ga", "Ga", "Ga", "Ga", "P", "P", "P", "P", "Ga", "Ga", "Ga", "Ga", "As", "As", "As", "As", "Ga", "Ga", "Ga", "Ga", "P", "P", "P", "P", "Gd", "Gd", "Gd", "Ga", "Ga", "Ga", "Ga", "As", "Gd", "Gd", "Gd", "Gd", "As", "As", "As", "As", "Gd", "Gd", "Gd", "Gd", "Gd", "Gd", "Gd", "Gd", "Gd", "Gd", "Gd", "Gd", "Gd", "Gd", "Gd"], "cartesian_positions_angstrom": [[-7.113, 8.764, -18.115], [-5.175, 5.78, -18.622], [-1.358, 2.663, -18.212], [-6.338, 6.788, -16.449], [-3.065, 5.594, -16.602], [0.082, 0.073, -14.503], [-4.962, 5.544, -14.441], [-1.295, 3.592, -15.275], [-6.285, 10.282, -15.446], [1.204, 4.957, -14.944], [-2.367, 6.997, -14.568], [-2.592, 4.978, -13.036], [-5.847, 7.604, -12.637], [-0.142, 6.344, -12.789], [-1.425, 1.614, -12.585], [1.382, 2.562, -12.364], [-3.37, 7.616, -11.694], [3.968, 3.787, -11.273], [-1.968, 3.969, -10.526], [-0.054, 5.926, -9.895], [-3.956, 9.678, -9.823], [0.048, 1.943, -9.843], [-3.95, 5.835, -9.69], [1.933, 5.763, -8.336], [-1.986, 6.046, -8.264], [-5.886, 9.799, -8.326], [-1.977, 9.867, -8.312], [-1.97, 7.93, -6.912], [-5.897, 7.873, -6.952], [1.959, 3.884, -6.957], [-1.947, 3.923, -7.02], [-3.93, 3.931, -5.61], [-3.93, 7.862, -5.61], [0.0, 0.0, -5.61], [0.0, 3.931, -5.61], [-3.93, 5.896, -4.171], [-3.93, 9.827, -4.171], [0.0, 1.965, -4.171], [0.0, 5.896, -4.171], [-1.965, 9.827, -2.731], [-5.896, 9.827, -2.731], [1.965, 5.896, -2.731], [-1.965, 5.896, -2.731], [-1.965, 7.862, -1.39], [-5.896, 7.862, -1.39], [1.965, 3.931, -1.39], [-1.965, 3.931, -1.39], [-3.93, 3.931, -0.048], [-3.93, 7.862, -0.048], [0.0, 0.0, -0.048], [0.0, 3.931, -0.048], [-3.93, 5.896, 1.39], [-3.93, 9.827, 1.39], [0.0, 1.965, 1.39], [0.0, 5.896, 1.39], [-1.965, 9.827, 2.83], [-5.896, 9.827, 2.83], [1.965, 5.896, 2.83], [-1.965, 5.896, 2.83], [-1.965, 7.862, 4.172], [-5.896, 7.862, 4.172], [1.965, 3.931, 4.172], [-1.965, 3.931, 4.172], [-3.93, 3.931, 5.513], [-3.93, 7.862, 5.513], [0.0, 0.0, 5.513], [0.0, 3.931, 5.513], [-3.926, 5.898, 6.924], [-3.992, 9.824, 6.986], [-0.01, 1.956, 6.947], [0.068, 5.902, 7.004], [-1.966, 5.993, 8.328], [-5.885, 5.806, 8.325], [-1.846, 1.965, 8.489], [1.851, 1.984, 8.447], [-1.996, 4.047, 9.834], [-5.824, 7.808, 9.776], [-1.917, 7.881, 9.895], [2.022, 3.86, 9.928], [0.082, 5.895, 10.779], [-3.96, 9.755, 10.813], [-3.87, 6.001, 10.983], [-6.572, 8.156, 12.112], [-1.509, 3.885, 12.293], [1.098, 3.351, 12.188], [-0.119, 7.774, 13.03], [-3.962, 8.009, 13.154], [-2.19, 1.753, 14.431], [-2.216, 5.978, 14.541], [-5.886, 9.774, 14.516], [-5.892, 6.012, 14.316], [-4.144, 3.838, 15.569], [-7.935, 7.78, 15.349], [-4.138, 7.264, 16.766], [-0.249, 3.842, 15.625], [0.896, 4.829, 18.227], [-4.102, 10.075, 17.686], [-1.699, 7.611, 18.308], [0.244, 1.696, 17.494], [-2.29, 4.213, 17.663], [-5.317, 7.4, 19.418], [2.476, 2.954, 20.709], [-0.067, 5.535, 21.566], [-2.634, 8.963, 21.539], [-0.919, 2.502, 20.488], [-3.319, 5.233, 21.064], [-5.327, 7.969, 22.962], [0.502, 3.461, 25.569], [-2.035, 6.944, 24.248], [-3.65, 9.702, 25.246]]}, "structure_relaxed_in_r2scan": {"lattice_angstrom": [[3.93, 3.931, 0.0], [-7.861, 7.861, 0.0], [-3.76, 2.437, 42.127]], "species": ["Gd", "Gd", "P", "P", "P", "Gd", "Gd", "Gd", "As", "Ga", "Ga", "P", "P", "Gd", "Ga", "Gd", "Gd", "Ga", "Gd", "As", "As", "As", "As", "Ga", "Ga", "Ga", "Ga", "P", "P", "P", "P", "Ga", "Ga", "Ga", "Ga", "As", "As", "As", "As", "Ga", "Ga", "Ga", "Ga", "P", "P", "P", "P", "Ga", "Ga", "Ga", "Ga", "As", "As", "As", "As", "Ga", "Ga", "Ga", "Ga", "P", "P", "P", "P", "Ga", "Ga", "Ga", "Ga", "As", "As", "As", "As", "Ga", "Ga", "Ga", "Ga", "P", "P", "P", "P", "Gd", "Gd", "Gd", "Ga", "Ga", "Ga", "Ga", "As", "Gd", "Gd", "Gd", "Gd", "As", "As", "As", "As", "Gd", "Gd", "Gd", "Gd", "Gd", "Gd", "Gd", "Gd", "Gd", "Gd", "Gd", "Gd", "Gd", "Gd", "Gd"], "cartesian_positions_angstrom": [[-7.236, 8.672, -18.278], [-5.378, 5.507, -18.686], [-1.208, 2.934, -18.246], [-6.462, 6.784, -16.53], [-3.116, 5.603, -16.704], [0.108, 0.101, -14.533], [-5.002, 5.555, -14.53], [-1.34, 3.66, -15.305], [-6.272, 10.309, -15.389], [1.199, 4.929, -14.831], [-2.339, 6.97, -14.608], [-2.65, 5.029, -13.068], [-5.918, 7.482, -12.572], [-0.164, 6.359, -12.748], [-1.385, 1.665, -12.592], [1.458, 2.494, -12.299], [-3.378, 7.608, -11.743], [3.951, 3.863, -11.172], [-1.998, 3.992, -10.554], [-0.039, 5.904, -9.888], [-3.995, 9.698, -9.812], [0.047, 1.982, -9.758], [-3.939, 5.86, -9.652], [1.917, 5.772, -8.312], [-1.976, 6.022, -8.237], [-5.884, 9.79, -8.278], [-1.992, 9.857, -8.328], [-1.967, 7.93, -6.908], [-5.906, 7.85, -6.932], [1.966, 3.887, -6.934], [-1.952, 3.914, -6.994], [-3.93, 3.931, -5.61], [-3.93, 7.862, -5.61], [0.0, 0.0, -5.61], [0.0, 3.931, -5.61], [-3.93, 5.896, -4.171], [-3.93, 9.827, -4.171], [0.0, 1.965, -4.171], [0.0, 5.896, -4.171], [-1.965, 9.827, -2.731], [-5.896, 9.827, -2.731], [1.965, 5.896, -2.731], [-1.965, 5.896, -2.731], [-1.965, 7.862, -1.39], [-5.896, 7.862, -1.39], [1.965, 3.931, -1.39], [-1.965, 3.931, -1.39], [-3.93, 3.931, -0.048], [-3.93, 7.862, -0.048], [0.0, 0.0, -0.048], [0.0, 3.931, -0.048], [-3.93, 5.896, 1.39], [-3.93, 9.827, 1.39], [0.0, 1.965, 1.39], [0.0, 5.896, 1.39], [-1.965, 9.827, 2.83], [-5.896, 9.827, 2.83], [1.965, 5.896, 2.83], [-1.965, 5.896, 2.83], [-1.965, 7.862, 4.172], [-5.896, 7.862, 4.172], [1.965, 3.931, 4.172], [-1.965, 3.931, 4.172], [-3.93, 3.931, 5.513], [-3.93, 7.862, 5.513], [0.0, 0.0, 5.513], [0.0, 3.931, 5.513], [-3.957, 5.907, 6.922], [-3.998, 9.834, 6.979], [-0.029, 1.957, 6.943], [0.027, 5.903, 6.989], [-2.009, 6.021, 8.331], [-5.911, 5.874, 8.346], [-1.892, 2.004, 8.469], [1.844, 1.992, 8.441], [-2.044, 4.091, 9.787], [-5.866, 7.837, 9.813], [-1.986, 7.927, 9.863], [1.982, 3.882, 9.9], [0.034, 6.035, 10.745], [-3.98, 9.847, 10.881], [-3.916, 6.014, 11.061], [-6.426, 8.113, 12.198], [-1.557, 4.009, 12.136], [1.038, 3.354, 12.117], [-0.086, 7.815, 13.144], [-3.94, 8.11, 13.24], [-1.942, 1.742, 14.026], [-2.058, 5.842, 14.596], [-5.883, 9.907, 14.56], [-5.758, 6.062, 14.465], [-3.761, 3.485, 15.635], [-7.885, 7.889, 15.495], [-3.878, 6.691, 16.846], [-0.33, 3.582, 15.618], [1.409, 4.957, 17.298], [-3.921, 9.825, 17.5], [-1.459, 7.785, 18.005], [0.536, 1.732, 17.987], [-2.008, 4.414, 18.161], [-5.163, 7.234, 19.379], [2.917, 3.263, 20.243], [0.237, 6.009, 20.499], [-2.582, 8.695, 21.504], [-0.436, 2.808, 21.351], [-3.235, 5.386, 21.398], [-5.824, 7.94, 22.794], [-0.003, 2.977, 25.523], [-2.315, 6.625, 24.409], [-4.04, 9.34, 25.196]]}}], "notes_on_the_results": {"notes": ["in cell 1 the two interfaces together are rich in the semiconductor's anions, as the search could choose among a face's endings and add atoms; a real contact with fewer to draw on could have another barrier", "in its cell the two crystals have mixed, so the interface isn't abrupt: the barrier there is that of the mixed layer found, and not of the contact's own crystal and face, and the interface energy includes the heat of that reaction, as far as this thin cell and short search let it go", "the search could add or remove atoms at the chemical potentials given, as if from a reservoir, and the interface energy includes what that gained; had the two crystals been their only source, with pure elements left over or the alloy's proportions shifted, the same cells would give −3.55 J/m², or less if those elements reacted in turn", "in cell 1 the thin contact has sheared, changed its structure or lost its order, as most atoms in its middle have left its crystal's sites, and the interface energy includes what that gained", "along (001) this ordered alloy is a stack of pure planes, and the search tried only three of each face's four endings, so which parent compound's layer meets the contact, and a surplus of up to a plane, may come from that limit or from only a slight preference"]}, "run_times": ["structure search with the learned potential PET-MAD (110 atoms): 530 s on 16 vCPUs (AMD EPYC).", "r²SCAN relaxation in our DFT code (110 atoms): 767 s on 16 vCPUs (AMD EPYC).", "r²SCAN single point in our DFT code (110 atoms): 481 s on 16 vCPUs (AMD EPYC)."]}